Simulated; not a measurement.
{"formula": "TaSe4Cl6", "space_group": "P-1", "property": "refractive index and optical absorption", "method": {"name": "r²SCAN+rVV10 by independent particles, moved to HSE06's gap, without excitons, local fields, phonons or spin–orbit coupling", "program": "dft", "known_error": "We have no test on magnets, and in our tests on 54 other crystals with direct gaps over 1.2 eV, it missed the refractive index measured below the gap by 3% on average."}, "notes": ["The onsets rest on HSE06's gap, which is too narrow in such crystals, and leave out excitons, which lower a real edge and so take back much of that error, or reverse it. In our two tests, that gap lay 0.3 and 0.4 eV above the measured edge of absorption.", "The remaining notes are on the crystal's structure and ground state.", "r²SCAN+rVV10 can choose the wrong magnetic order, or give one to a crystal that really has none."], "caution": "Some of these results are doubtful; see the notes after them.", "structure": {"cell": {"a": 7.226, "b": 7.236, "c": 8.797, "alpha": 57.52, "beta": 65.13, "gamma": 52.44}, "sites": [["Ta", "1a", 0, 0, 0], ["Se", "2i", 0.3654, 0.397, 0.7048], ["Se", "2i", 0.3529, 0.7851, 0.5066], ["Cl", "2i", 0.0164, 0.214, 0.1203], ["Cl", "2i", 0.112, 0.6394, 0.2674], ["Cl", "2i", 0.4024, 0.8663, 0.8736]], "relaxed_in": "r²SCAN+rVV10", "starting_structure": "a calculated one from the Open Quantum Materials Database"}, "values": {"refractive_index_at_long_wavelengths": 2.34, "electronic_permittivity": 5.53, "refractive_index_at_589_nm": 2.36, "refractive_index_at_589_nm_by_polarisation": {"at 27° from a": 1.94, "at 27° from b": 2.49, "at 52° from c": 2.66}, "birefringence_at_long_wavelengths": 0.483, "birefringence_at_589_nm": 0.728, "abbe_number": null, "onset_of_direct_absorption_at_1_per_μm_eV": 1.22, "onset_above_band_gap_eV": 0.11, "onset_of_direct_absorption_at_10_per_μm_eV": 1.23, "direct_absorption_at_589_nm_per_μm": 0.66, "efficiency_of_an_ideal_solar_cell_0.5_μm_thick_by_direct_absorption_percent": 23.1}, "ground_state": {"method": "r²SCAN+rVV10", "program": "dft", "energy_above_hull_meV_per_atom": 36, "magnetic_order": "antiferromagnetic"}, "notes_on_the_results": {"notes": ["Every transition is moved up by 0.65 eV, which makes the least direct gap 1.22 eV, as in HSE06. The band gap in HSE06 is 1.11 eV, and without phonons nothing is absorbed between the two.", "The transition across r²SCAN+rVV10's least direct gap is weak: its Kane energy 2|p|²/m is 0.02 eV, as a mean over polarisations. The first transition at that point whose mean Kane energy is 1 eV or more lies 2.69 eV higher.", "Up to 8 eV, the mean ε₂, smoothed by 0.1 eV, has 5 peaks, of which the lowest in energy and the most prominent are 2.4 at 1.3 eV, 4.8 at 2.8 eV, 8.3 at 4.4 eV and 4.8 at 7.2 eV.", "Light of 589 nm lies above the direct gap, so the index there is the real part of a complex one, which we haven't tested and which can change fast with the wavelength. The mean index rises by 0.4499 from 656 to 486 nm, for an Abbe number of 3.0, which doesn't count, since the crystal absorbs at or near those wavelengths.", "The mean indices, the absorption, its onsets and the efficiency are from n and k averaged over the three principal polarisations, whose permittivities are the eigenvalues of the complex tensor. The electronic permittivity is the mean of those eigenvalues in the static limit, and so needn't be the mean index squared. At 589 nm the three polarisations have indices of 1.94, 2.49 and 2.66, and coefficients 4πk/λ of 1.0, 0.44 and 0.55 per μm. Where the polarisations differ much, a real film or powder can be far from their mean, depending on its grains' size and orientation.", "Sunlight (AM1.5G) offers 44.0 mA/cm² above the band gap of 1.11 eV, of which a film 500 nm thick on a mirror, with no reflection at its front, absorbs 31.0 by direct transitions. With only the radiative loss of a perfect absorber with that gap, a film's efficiency would be 23.1%. That is as uncertain as the absorption near the edge.", "The shift exceeds the gap that it corrects, so the strength of the absorption near the edge is uncertain. Where that absorption is strong, the index is uncertain too, even at long wavelengths. In a magnet one shift for all transitions is crude, and those within an ion's own shell, which colour many such crystals, are missing.", "The remaining notes are on the crystal's structure and ground state.", "The crystal's relaxation moved far from the starting structure.", "Each spin is spread over several atoms or lies between them. The spin density's absolute value adds up to 1.04 μB per formula unit, and the moments within atomic spheres, without their signs, to 0.53. The state that counts as parallel spins has a net moment of 1.00 μB per formula unit.", "In r²SCAN+rVV10, a gap as narrow as this crystal's is often half the real one, or less.", "Another opposed order of its spins, which wasn't relaxed, may lie as low, and would have somewhat different moments and bands."]}, "run_times": {"this_property": ["HSE06 single point with band energies (22 atoms, 18 k-points, bands at 7 k-points, spin-polarised): 3.3 min on 32 vCPUs (Intel Xeon).", "r²SCAN+rVV10 single point with independent-particle optics (22 atoms, 72 k-points, 119 empty bands, k·p interpolation between the k-points, spin-polarised): 71 min on 16 vCPUs (Intel Xeon).", "r²SCAN+rVV10 single point with independent-particle optics (22 atoms, 72 k-points, 1 k-point for the optics, 44 empty bands, spin-polarised): 9.6 min on 4 vCPUs (Intel Xeon).", "Together these used 21 vCPU-hours."]}}